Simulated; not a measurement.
{"formula": "CsAuUS3", "space_group": "Cmcm", "property": "relaxed structure and formation energy", "method": {"name": "r²SCAN+rVV10", "program": "dft", "known_error": "On compounds of Pa to Cm in our tests, with or without rVV10, it missed over 50 measured formation enthalpies by 0.07 to 0.08 eV per atom and 147 volumes by 2.2% on average. Its competing phases and elements may have used any of our builds. Put on one zero, their energies agreed within 0.13 meV per atom in nine of ten, but about one magnetic run in fifty ended in another state."}, "notes": ["A learned potential took the relaxation's first steps, and DFT finished it. No distortion of lower symmetry was looked for, except any that an order of spins or orbitals brings, so the crystal may be unstable against one.", "The values with spin–orbit coupling rest on a further run, with no atom moved and the spins started along c. All the others leave it out. With Pa to Cm we haven't tested the coupling's effect on the formation energy against measurement, and it can differ much between functionals and between programs.", "The hull is built from a list of measured and predicted phases of these elements, in the same method. Most of those were relaxed by a learned potential and then loosely by DFT, which in a few left the potential's cell as it was.", "In our tests the cohesive energies of 22 transition metals missed by 0.4 eV per atom on average, and a compound carries its elements' errors in proportion.", "In our tests the cohesive energies of Th to Cm missed by up to 1 eV per atom.", "A label such as S1 counts that element's sites, in the structure's order.", "The formation energy is relative to bcc Cs, fcc Au, α-U and orthorhombic S₈.", "Our list of phases has no other structure of this formula, so none was compared.", "A partly filled 5f shell has several states in r²SCAN, and a calculation can end in one that is up to 0.1 eV per atom above the lowest, with another gap and another ranking of the magnetic orders.", "The moments on uranium are the spins alone, without the orbital moment, which opposes the spin and is usually as large or larger. The real moments on uranium, and their order, may be quite different, or they may vanish.", "Uranium has no stable isotope, so this crystal is radioactive.", "Its two gaps alone don't show whether spin–orbit coupling has inverted the bands.", "With spin–orbit coupling a gap in r²SCAN+rVV10 is usually too narrow, unless the bands are inverted, so it needn't be nearer the real one than the gap without.", "r²SCAN+rVV10 can choose the wrong magnetic order, or give one to a crystal that really has none."], "caution": "Some of these results are doubtful; see the notes after them.", "structure": {"cell": {"a": 4.07, "b": 15.323, "c": 10.399}, "sites": [["Cs", "4c", 0, 0.2594, 0.25], ["Au", "4c", 0, 0.5535, 0.25], ["U", "4a", 0, 0, 0], ["S", "4c", 0, 0.946, 0.25], ["S", "8f", 0, 0.381, 0.5392]], "relaxed_in": "r²SCAN+rVV10", "before_relaxation": {"source": "a calculated one from the Open Quantum Materials Database", "space_group": "Cmcm", "cell": {"a": 4.113, "b": 15.624, "c": 10.402}, "sites": [["Cs", "4c", 0, 0.2603, 0.25], ["Au", "4c", 0, 0.5535, 0.25], ["U", "4a", 0, 0, 0], ["S", "4c", 0, 0.9462, 0.25], ["S", "8f", 0, 0.3857, 0.5356]]}}, "values": {"formation_energy_eV_per_atom": -1.375, "energy_above_hull_meV_per_atom": 0, "cohesive_energy_eV_per_atom": 4.68, "band_gap_eV": 0.48, "gap_is_direct": false, "least_direct_gap_eV": 0.66, "density_g_per_cm3": 6.8, "volume_Å3_per_atom": 27.02, "magnetic_order": "ferromagnetic", "kind_of_order_is_decided_in_this_method": false, "net_moment_μB_per_formula_unit": 2.0, "formation_energy_with_spin_orbit_eV_per_atom": -1.375, "band_gap_with_spin_orbit_eV": 0.31, "dimensions_of_bonding": 3, "is_polar": false, "nearest_neighbours_Å": {"Au–S": 2.41, "U–S": 2.73, "Cs–S": 3.51}, "neighbours": {"Cs": "8 S (2 at 3.51, 2 at 3.54 and 4 at 3.68 Å)", "Au": "4 S (2 at 2.41 and 2 at 2.62 Å) and 4 U at 3.40 Å [AuS₄ tetrahedron, angles 102 to 131°]", "U": "6 S (2 at 2.73 and 4 at 2.76 Å) and 4 Au at 3.40 Å [US₆ octahedron, angles 85 to 95°]", "S1": "2 Au at 2.62 Å, 2 U at 2.73 Å and 2 Cs at 3.51 Å", "S2": "1 Au at 2.41 Å, 2 U at 2.76 Å and 3 Cs (1 at 3.54 and 2 at 3.68 Å)"}, "shortest_distances_of_other_pairs_Å": {"Cs–Au": 3.75}, "lowest_mixture_of_other_formulas": [{"formula": "CsU2S5", "space_group": "Immm", "share_of_atoms": 0.533, "formation_energy_eV_per_atom": -1.702, "structure_is_from": "Alexandria"}, {"formula": "Cs4Au6S5", "space_group": "P31m", "share_of_atoms": 0.25, "formation_energy_eV_per_atom": -0.742, "structure_is_from": "the Materials Project"}, {"formula": "Cs2U2S5", "space_group": "Cmce", "share_of_atoms": 0.15, "formation_energy_eV_per_atom": -1.762, "structure_is_from": "Alexandria"}, {"formula": "Au", "share_of_atoms": 0.067}], "energy_above_that_mixture_meV_per_atom": -17}, "notes_on_the_results": {"notes": ["Through its 4 S, Au shares edges with 4 U, and corners with 2 Au (Au–S–Au 102°). Through its 6 S, U shares edges with 4 Au and 2 U, and corners with 2 U (U–S–U 145°). That count leaves out Cs.", "The magnetic order is undecided, since the lowest states are too close to rank with confidence.", "The magnetic order is in doubt, since the runs that ranked the orders may have filled the orbitals differently.", "The band gap is indirect, from the zone-boundary point k = (0, 1, 0) to a point near k = (0.41, 0, 0). Both edges of the gap belong to the majority spin. The least direct gap within one spin lies at a point near k = (0.4, 0, 0). r²SCAN puts the filled 5f levels of uranium too high and the empty ones too low, so the real gap may be much wider than r²SCAN's. Here k is in the reciprocal axes of the conventional cell."]}, "run_times": {"relaxation_and_ground_state": ["The learned potential PET-OMat, first guess at the structure, which DFT may not use (12 atoms): 9 s on 4 vCPUs (AMD EPYC).", "r²SCAN+rVV10 single point, 3 runs (12 atoms, 48 k-points, spin-polarised): from 2.2 min (light settings) to 12 min on 4 vCPUs (Intel Xeon), summing to 23 min.", "r²SCAN+rVV10 single point, 6 runs (24 atoms, spin-polarised): from 74 s (24 k-points, light settings) to 18 min (144 k-points) on 16 vCPUs (Intel Xeon), summing to 47 min.", "r²SCAN+rVV10 relaxation, 3 runs (spin-polarised): from 2.5 min (12 atoms, 81 k-points, 9 steps) to 6.8 min (24 atoms, 81 k-points, 4 steps) on 16 vCPUs, summing to 16 min.", "r²SCAN+rVV10 relaxation (24 atoms, 81 k-points, spin-polarised, 4 steps): 6.0 min on 32 vCPUs (AMD EPYC).", "r²SCAN+rVV10 single point, 10 runs (spin-polarised): from 11 s (12 atoms, 48 k-points, light settings) to 76 s (24 atoms, 80 k-points) on 16 vCPUs, summing to 5.0 min.", "r²SCAN+rVV10 single point (12 atoms, 48 k-points, light settings): 13 s on 4 vCPUs (Intel Xeon).", "r²SCAN+rVV10 relaxation, with its SCF unconverged (24 atoms, 36 k-points, spin-polarised): 2.5 min on 16 vCPUs (AMD EPYC).", "r²SCAN+rVV10 single point with band energies, 3 runs (12 atoms, 120 k-points, spin-polarised): from 21 s (bands at 18 k-points) to 25 s (bands at 100 k-points) on 16 vCPUs, summing to 68 s.", "r²SCAN+rVV10 single point with band energies (12 atoms, 48 k-points, bands at 15 k-points, spin-polarised): 1.7 min on 16 vCPUs (AMD EPYC).", "r²SCAN+rVV10+SOC single point with band energies, 2 runs (12 atoms, 48 k-points): 21 s (bands at 15 k-points) and 30 s (with a search for the band edges over many further k-points) on 16 vCPUs.", "Together these used 24 vCPU-hours."]}}